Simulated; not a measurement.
{"formula": "AuTe2Br", "space_group": "Cm", "property": "Bader charges", "method": {"name": "r²SCAN+rVV10, with Bader's analysis of the density", "program": "our DFT code", "known_error": "In our tests on over 100 crystals, our DFT code's and VASP's mean charges of an element differed by 0.01 e in the median, and by about 0.3 e at most, in perchlorates, where our DFT code's match a calculation with all the electrons."}, "notes": ["Sites are numbered by element in the order of the structure's list, and are given only where an element's atoms differ by 0.05 e or more.", "A Bader charge is not an oxidation state: in a salt it's usually smaller, and in an alloy it also counts how the atoms share the space.", "Our own script averages the atoms' charges, and gives any maximum of the density on a bond between two like atoms of a non-metal or metalloid to those atoms.", "Electrons between the atoms, as in an electride, count as an atom's unless the density has a maximum there.", "The values leave out spin–orbit coupling."], "values": {"mean_charges_e": {"Au": -0.19, "Te": 0.36, "Br": -0.53}, "charges_of_unlike_sites_e": {"Te1": 0.42, "Te2": 0.31}, "mean_basin_volumes_Å3": {"Au": 24.5, "Te": 30.4, "Br": 33.9}}, "structure": {"cell": {"a": 12.896, "b": 4, "c": 4.809, "beta": 105.98}, "sites": [["Au", "2a", 0, 0, 0], ["Te", "2a", 0.4136, 0, 0.6335], ["Te", "2a", 0.5864, 0, 0.3626], ["Br", "2a", 0.2375, 0, 0.9171]], "relaxed_in": "r²SCAN+rVV10", "starting_structure": "a calculated one from the Open Quantum Materials Database"}, "ground_state": {"method": "r²SCAN+rVV10", "program": "our DFT code", "energy_above_hull_meV_per_atom": 18, "magnetic_order": "none"}, "notes_on_the_results": {"notes": ["The remaining notes are on the crystal's structure and ground state.", "The crystal lies 18 meV per atom above another structure of this formula, one built by analogy with a form of AuTe₂Cl, in space group Cmcm."]}, "run_times": {"this_property": ["Our DFT code, r²SCAN+rVV10 single point with Bader charges (4 atoms, 1,944 k-points): 14 s on 16 vCPUs (AMD EPYC)."]}}